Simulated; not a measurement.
{"formula": "FeRh3", "space_group": "I4/mmm", "property": "relaxed structure and formation energy", "method": {"name": "r²SCAN", "program": "dft", "known_error": "On magnetic metals in our tests, it missed measured formation enthalpies by 0.08 eV per atom and volumes by 2% on average. Its competing phases and elements may have used any of our builds. Put on one zero, their energies agreed within 0.13 meV per atom in nine of ten, but about one magnetic run in fifty ended in another state."}, "notes": ["A learned potential took the relaxation's first steps, and DFT finished it. No distortion of lower symmetry was looked for, except any that an order of spins or orbitals brings, so the crystal may be unstable against one.", "The hull is built from a list of measured and predicted phases of these elements, in the same method. Most of those were relaxed by a learned potential and then loosely by DFT, which in a few left the potential's cell as it was.", "In our tests the cohesive energies of 22 transition metals missed by 0.4 eV per atom on average, and a compound carries its elements' errors in proportion.", "The states at the Fermi level are averaged over about 0.1 eV.", "A label such as Rh1 counts that element's sites, in the structure's order.", "The formation energy is relative to ferromagnetic bcc Fe and fcc Rh.", "r²SCAN puts the magnetic metals Cr, Fe and Co too low in energy beside many of their compounds, so one that has been made can seem unstable, most of all where that element is among its competing phases. In our tests, the formation energies of CoSb, Co₂P, Zr₂Co, HfCo₂, FeGe, FeSi and Cr₃Si lay about 0.1 to 0.2 eV per atom above measured ones, but those of Pt's alloys with Cr or Fe (CrPt₃, FePt, FePt₃ and Fe₃Pt) lay about as far below.", "r²SCAN can give a metal moments that are too large, or that the real one lacks, and can choose the wrong order."], "values": {"formation_energy_eV_per_atom": -0.099, "energy_above_hull_meV_per_atom": 23, "cohesive_energy_eV_per_atom": 5.35, "band_gap_eV": 0.0, "states_at_fermi_level_per_eV_per_atom": 0.85, "unenhanced_sommerfeld_coefficient_mJ_per_K2_per_mol_of_atoms": 2.0, "density_g_per_cm3": 11.21, "volume_Å3_per_atom": 13.5, "magnetic_order": "antiferromagnetic", "kind_of_order_is_decided_in_this_method": true, "net_moment_μB_per_formula_unit": 0.0, "dimensions_of_bonding": 3, "is_polar": false, "nearest_neighbours_Å": {"Fe–Rh": 2.66, "Rh–Rh": 2.67}, "neighbours": {"Fe": "12 Rh (4 at 2.66, 4 at 2.67 and 4 at 2.68 Å) [cuboctahedron]", "Rh1": "4 Fe at 2.66 Å and 8 Rh (4 at 2.67 and 4 at 2.68 Å) [cuboctahedron]", "Rh2": "8 Rh at 2.67 Å and 4 Fe at 2.68 Å [cuboctahedron]", "Rh3": "8 Rh (4 at 2.67 and 4 at 2.68 Å) and 4 Fe at 2.67 Å [cuboctahedron]"}, "shortest_distances_of_other_pairs_Å": {"Fe–Fe": 3.75}, "lowest_mixture_of_other_formulas": [{"formula": "FeRh7", "space_group": "Fm-3m", "share_of_atoms": 0.667, "formation_energy_eV_per_atom": -0.065, "structure_is_from": "Alexandria"}, {"formula": "FeRh", "space_group": "Pm-3m", "share_of_atoms": 0.333, "formation_energy_eV_per_atom": -0.235, "structure_is_from": "the Materials Project"}], "energy_above_that_mixture_meV_per_atom": 23}, "structure": {"cell": {"a": 3.779, "c": 15.119}, "sites": [["Fe", "4e", 0, 0, 0.1239], ["Rh", "4c", 0, 0.5, 0], ["Rh", "4d", 0, 0.5, 0.25], ["Rh", "4e", 0, 0, 0.3744]], "relaxed_in": "r²SCAN", "before_relaxation": {"source": "a calculated one from the Alexandria database", "space_group": "I4/mmm", "cell": {"a": 3.808, "c": 15.222}, "sites": [["Fe", "4e", 0, 0, 0.1246], ["Rh", "4c", 0, 0.5, 0], ["Rh", "4d", 0, 0.5, 0.25], ["Rh", "4e", 0, 0, 0.3746]]}}, "notes_on_the_results": {"notes": ["Another structure of this formula, one from the Materials Project in space group P6_3/mmc, lies 2 meV per atom below the crystal, which counts as a tie, and has nearly the same volume."]}, "run_times": {"relaxation_and_ground_state": ["The learned potential PET-OMat, first guess at the structure, which DFT may not use (8 atoms): 6 s on 4 vCPUs (AMD EPYC).", "r²SCAN single point, 10 runs: from 9 s (8 atoms, 100 k-points, spin-polarised) to 29 s (16 atoms, 196 k-points, spin-polarised, light settings) on 4 vCPUs (AMD EPYC), summing to 3.0 min.", "r²SCAN single point, 5 runs (16 atoms, spin-polarised): from 6 s (200 k-points, light settings) to 22 s (288 k-points, light settings) on 16 vCPUs (AMD EPYC), summing to 70 s.", "r²SCAN relaxation (8 atoms, 400 k-points, spin-polarised, 5 steps): 8 s on 16 vCPUs (AMD EPYC).", "r²SCAN single point with band energies (16 atoms, 392 k-points, bands at 111 k-points, spin-polarised): 45 s on 16 vCPUs (AMD EPYC).", "Together these used 45 vCPU-minutes."]}}